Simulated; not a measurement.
{"formula": "Sr3WN4", "space_group": "Pmn2_1", "property": "orbital make-up of the electronic states", "method": {"name": "r²SCAN, with Löwdin's projections of the states", "program": "our DFT code", "known_error": "In our tests on 61 crystals, our DFT code and VASP agreed within 0.05 eV on a centre and 1 point on a share nine times in ten, but another choice of orbitals often changes a share by 10 to 60% of itself, and typically moves a centre by 0.1 eV, or by 0.3 for an early metal's d and 0.7 for a metal's p."}, "notes": ["Our DFT code projects the states on free atoms' orbitals, made orthogonal by Löwdin's method, and our own script averages over energy, so counts and shares are approximate.", "A shell's centre is the mean energy of the middle 80% of its filled states, over all its element's atoms, and its marks are the means around their 10% and 90% points. Its count includes its share of the bonds, so a formally empty shell has one too.", "What a shell has below the lowest energy that is counted, as in the 2s bands of N, O and F, is left out, so its count can be short.", "Energies are from the valence-band top, and states are counted down to −12 eV. A shell may have gaps between its marks, so its centre is a mean and needn't be a level. Weight in a distant band can pull a mark far out, and the centre too.", "The shares of the highest filled and the lowest empty state are means over any states that are degenerate with them. Those within 0.3 eV can differ, since a flatter band nearby can outweigh that state.", "The empty d shell of Sr is projected on for the shares, and not for the counts.", "The d shell of Sr is wide enough to take in part of the neighbours' states, so its weight in the filled states can be too high.", "These states are calculated without spin–orbit coupling, which would split W 5d.", "The remaining notes are on the crystal's structure and ground state.", "The gap in r²SCAN is typically 20 to 30% too narrow, by our tests."], "caution": "Some of these results are doubtful; see the notes after them.", "structure": {"cell": {"a": 7.922, "b": 6.885, "c": 5.69}, "sites": [["Sr", "2a", 0, 0.1437, 0], ["Sr", "4b", 0.2433, 0.3255, 0.4989], ["W", "2a", 0, 0.821, 0.4662], ["N", "2a", 0, 0.0878, 0.5459], ["N", "2a", 0, 0.8161, 0.142], ["N", "4b", 0.2023, 0.692, 0.5525]], "relaxed_in": "r²SCAN", "starting_structure": "a calculated one from the Open Quantum Materials Database"}, "values": {"filled_shells": {"W 5d": {"electrons_per_atom": 3.5, "centre_eV": -3.05, "lower_mark_eV": -3.4, "upper_mark_eV": -2.8}, "N 2p": {"electrons_per_atom": 4.5, "centre_eV": -1.69, "lower_mark_eV": -3.2, "upper_mark_eV": -0.3}}, "shares_within_0.3_eV_of_the_valence_band_top_percent": {"N 2p": 88, "Sr 4d": 8, "the rest": 3}, "shares_within_0.3_eV_of_the_conduction_band_bottom_percent": {"Sr 4d": 24, "W 5d": 8, "N 2p": 5, "the rest": 63}, "shares_of_the_highest_filled_state_percent": {"N 2p": 93, "Sr 4d": 3, "the rest": 5}, "shares_of_the_lowest_empty_state_percent": {"N 2p": 4, "Sr 4d": 4, "the rest": 93}}, "ground_state": {"method": "r²SCAN", "program": "our DFT code", "energy_above_hull_meV_per_atom": 49, "magnetic_order": "none"}, "notes_on_the_results": {"notes": ["The rest of the states lies in shells that aren't named, such as most elements' outer s, or in no orbital, as between the atoms. At the conduction-band bottom it is so large that the named shells are a poor description. Most metals' empty p shells aren't projected on, so their neighbours' counts and shares take in part of that weight.", "The remaining notes are on the crystal's structure and ground state.", "The crystal lies 49 meV per atom above another structure of this formula, one built by analogy with a form of Sr₃MoN₄, in space group C2/c."]}, "run_times": {"this_property": ["Our DFT code, r²SCAN single point with density of states, 2 runs (16 atoms, 80 k-points, 560-point k-mesh for the density of states): 52 s each on 16 vCPUs (AMD EPYC).", "Of these, the runs added for the analysis of the shells (methods run: r²SCAN) used 14 vCPU-minutes.", "Of these, the runs added for the analysis of the band edges (methods run: r²SCAN) used 14 vCPU-minutes.", "A calculation may also rest on runs that weren't added for it."]}}